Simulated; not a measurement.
{"formula": "KNaOsF6", "space_group": "P312", "property": "magnetic ground state among collinear orders", "method": {"name": "r²SCAN", "program": "dft", "known_error": "On insulators without a U in our tests, it told rightly whether a magnet has a net moment or is an antiferromagnet in 124 of 135, missed measured ordered moments by 0.4 μB on average, and gave an order to 9 of 22 that really have none. Its competing phases and elements may have used any of our builds. Put on one zero, their energies agreed within 0.13 meV per atom in nine of ten, but about one magnetic run in fifty ended in another state."}, "notes": ["The moments are spins alone, and a site's is that within a sphere whose radius is about 0.4 of its atom's shortest bond. That holds only a third to three quarters of a 4d or 5d ion's spin.", "The values with spin–orbit coupling rest on a further run, with no atom moved and the spins started along c. All the others leave it out.", "The magnetic orders were compared without spin–orbit coupling, which is strong on Os, and can change which is lowest."], "caution": "Some of these results are doubtful; see the notes after them.", "values": {"magnetic_order": "ferromagnetic", "kind_of_order_is_decided_in_this_method": false, "net_moment_μB_per_formula_unit": 2.0, "magnetisation_T": 0.15, "site_moments_μB": {"Os": 1.01, "F": [0.09, 0.04]}, "with_spin_orbit": {"sizes_of_spin_moments_μB": {"Os": 0.94}, "net_spin_moment_μB_per_formula_unit": 1.88}, "without_it_on_the_same_k_points": {"sizes_of_spin_moments_μB": {"Os": 1.01}, "net_spin_moment_μB_per_formula_unit": 2.0}, "list_of_orders_from_another_structure_or_filling": [{"order": "parallel spins", "energy_meV_per_magnetic_atom": 0}, {"order": "spins opposed in all of the Os–Os pairs at 5.40 Å and none at 5.76 Å", "energy_meV_per_magnetic_atom": 0.0}, {"order": "spins opposed in all of the Os–Os pairs at 5.40 Å and half at 5.76 Å", "energy_meV_per_magnetic_atom": 0.0}, {"order": "spins opposed in none of the Os–Os pairs at 5.40 Å and all at 5.76 Å", "energy_meV_per_magnetic_atom": 0.1}]}, "structure": {"cell": {"a": 5.726, "c": 5.4}, "sites": [["K", "1a", 0, 0, 0], ["Na", "1d", "1/3", "2/3", 0.5], ["Os", "1f", "2/3", "1/3", 0.5], ["F", "6l", 0.3859, 0.0435, 0.6983]], "relaxed_in": "r²SCAN", "starting_structure": "a calculated one from the Alexandria database"}, "ground_state": {"method": "r²SCAN", "program": "dft", "energy_above_hull_meV_per_atom": 41}, "notes_on_the_results": {"notes": ["By their coarse meshes of k-points, the list's energies can be several meV off.", "The runs in the list of orders had another structure, spin state or filling of the orbitals than the ground state, so their energies don't measure the coupling of its spins.", "The lowest orders that were compared lie within 1 meV per magnetic atom of each other, so in this method the crystal would order only below about 10 K, if at all, unless other pairs of spins couple more strongly.", "The magnetic order is undecided, since the lowest states are too close to rank with confidence. One of them has opposed spins and no net moment, and the values are for another.", "This is the lowest state found from 13 collinear starts. The list's distances and energies, per Os, are from rougher runs with fewer k-points, on one structure close to the final one. With the two compared states relaxed and with the full k-points, the best other state lies within 0.1 meV per Os of it. The list leaves out further states, from +0.2 up.", "Parallel spins gain 180 meV per Os on leaving the crystal's symmetry, under which the electrons share a degenerate level's orbitals equally. That comes from filling some of those orbitals rather than others, together with the distortion, and mostly from the filling if the atoms hardly move.", "A distortion to a lower symmetry strains the crystal by up to 1.3% and shifts atoms by up to 0.05 Å, which is averaged out in the structure that is given. Before that averaging, Os has 6 F (2 at 1.92 and 4 at 1.97 Å).", "Without a U, the gap in r²SCAN of a compound with moments on an open d shell can be several times too narrow.", "By the formula's charges, its Os has four 5d electrons, and in an octahedron spin–orbit coupling usually leaves such an ion with no moment (J = 0). So the real crystal may well have no moments on Os, and no order of them. In our tests K₂OsBr₆ and Ba₂YIrO₆ kept their moments even with the coupling, though both are really non-magnetic (Warzanowski et al., doi:10.1103/PhysRevB.108.125120, 2023; and Hammerath et al., arXiv:1707.06027, 2017)."]}}